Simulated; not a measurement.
{"formula": "BaZnGe3", "space_group": "I4mm", "property": "relaxed structure and formation energy", "method": {"name": "r²SCAN", "program": "dft", "known_error": "On alloys and other crystals with few anions or none in our tests, it missed measured formation enthalpies by 0.05 eV per atom and volumes by 1.5% on average. Its competing phases and elements may have used any of our builds. Put on one zero, their energies agreed within 0.13 meV per atom in nine of ten, but about one magnetic run in fifty ended in another state."}, "notes": ["A learned potential took the relaxation's first steps, and DFT finished it. No distortion of lower symmetry was looked for, except any that an order of spins or orbitals brings, so the crystal may be unstable against one.", "The hull is built from a list of measured and predicted phases of these elements, in the same method. Most of those were relaxed by a learned potential and then loosely by DFT, which in a few left the potential's cell as it was.", "The states at the Fermi level are averaged over about 0.1 eV.", "A label such as Ge1 counts that element's sites, in the structure's order.", "The formation energy is relative to bcc Ba, hcp Zn and diamond Ge.", "Our list of phases has no other structure of this formula, so none was compared."], "structure": {"cell": {"a": 4.739, "c": 10.049}, "sites": [["Ba", "2a", 0, 0, 0], ["Zn", "2a", 0, 0, 0.366], ["Ge", "2a", 0, 0, 0.6236], ["Ge", "4b", 0, 0.5, 0.2498]], "relaxed_in": "r²SCAN", "before_relaxation": {"source": "a calculated one from the Alexandria database", "space_group": "I4mm", "cell": {"a": 4.773, "c": 10.19}, "sites": [["Ba", "2a", 0, 0, 0], ["Zn", "2a", 0, 0, 0.3686], ["Ge", "2a", 0, 0, 0.6254], ["Ge", "4b", 0, 0.5, 0.2498]]}}, "values": {"formation_energy_eV_per_atom": -0.346, "energy_above_hull_meV_per_atom": 66, "cohesive_energy_eV_per_atom": 3.38, "band_gap_eV": 0.0, "states_at_fermi_level_per_eV_per_atom": 0.31, "unenhanced_sommerfeld_coefficient_mJ_per_K2_per_mol_of_atoms": 0.72, "density_g_per_cm3": 6.19, "volume_Å3_per_atom": 22.57, "magnetic_order": "none", "dimensions_of_bonding": 3, "is_polar": true, "nearest_neighbours_Å": {"Zn–Ge": 2.59, "Ba–Ge": 3.45}, "neighbours": {"Ba": "13 Ge (8 at 3.45, 4 at 3.57 and 1 at 3.78 Å) and 5 Zn (4 at 3.61 and 1 at 3.68 Å)", "Zn": "5 Ge (1 at 2.59 and 4 at 2.64 Å) and 5 Ba (4 at 3.61 and 1 at 3.68 Å)", "Ge1": "1 Zn at 2.59 Å, 4 Ge at 2.69 Å and 5 Ba (4 at 3.57 and 1 at 3.78 Å)", "Ge2": "2 Zn at 2.64 Å, 2 Ge at 2.69 Å and 4 Ba at 3.45 Å [4 more Ge at 3.35 Å]"}, "lowest_mixture_of_other_formulas": [{"formula": "BaZn2Ge2", "space_group": "I4/mmm", "share_of_atoms": 0.5, "formation_energy_eV_per_atom": -0.446, "structure_is_from": "the Materials Project"}, {"formula": "BaGe2", "space_group": "Pnma", "share_of_atoms": 0.3, "formation_energy_eV_per_atom": -0.631, "structure_is_from": "the Materials Project"}, {"formula": "Ge", "share_of_atoms": 0.2}], "energy_above_that_mixture_meV_per_atom": 66}, "notes_on_the_results": {"notes": ["By learned potentials' estimate, a mixture with Ba₄Zn₃Ge₂₀ (structure by analogy, space group Ama2), which is large and not calculated here, lies about 8 meV per atom below the lowest calculated mixture of competing phases. That is too little for an estimate to count, so the energy above the hull may be too low. The estimate rests on a structure that a learned potential relaxed, and DFT didn't.", "The relaxed crystal is itself among the listed phases, one from Alexandria.", "No moments survive from a start with parallel spins."]}, "run_times": {"relaxation_and_ground_state": ["The learned potential PET-MAD, first guess at the structure, which DFT may not use (5 atoms): 11 s on 4 vCPUs (Intel Xeon).", "r²SCAN single point, 4 runs (5 atoms): from 4 s (288 k-points, light settings) to 15 s (288 k-points, spin-polarised, light settings) on 4 vCPUs (Intel Xeon), summing to 35 s.", "r²SCAN relaxation (5 atoms, 400 k-points, 6 steps): 10 s on 4 vCPUs (Intel Xeon 6975P-C).", "r²SCAN single point with band energies (5 atoms, 400 k-points, bands at 199 k-points): 39 s on 4 vCPUs (Intel Xeon).", "Together these used 6.3 vCPU-minutes."]}}